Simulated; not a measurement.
{"fragment": "N", "formula": "N", "covered_by": "CO*, 10 in the cell, or 9.9 a nm²", "face": "Rh(111)", "about": "Part of a network of reactions for the thermal atomic layer deposition of Rh on itself. The slab was cut from the crystal at rev-vdW-DF2's lattice (a = 3.811 Å), and is 6.6 Å thick, with its lowest 50% of atoms held. In rev-vdW-DF2's tests of this slab with Cl, CO and an adatom, a finer k-mesh than the energies' moved an energy of adsorption by up to 0.01 eV (0.6%), a wider cell (where the site was the same) by 0.04 eV (2.1%), and more held layers by 0.06 eV (3.0%), where the percentages are of those energies' mean size. The clean slab has no moment in rev-vdW-DF2, but r²SCAN+rVV10 has a magnetic state that is 3 meV an atom lower, which isn't used.", "method": "Plane-wave PAW DFT in our DFT code. rev-vdW-DF2 made the structures and vibrations, from starts that learned potentials proposed, and r²SCAN+rVV10, optB88-vdW and RPBE are single points on those structures. optB88-vdW is close kin to rev-vdW-DF2, so their agreement shows little. RPBE has no dispersion, so it binds large fragments too weakly, to the slab and to each other. A star marks what is adsorbed. Energies are electronic, with no zero-point energy unless they say so. PET-MAD ran with D3 dispersion. The slab is Rh64, with its lowest 32 atoms held, in a cell of 1.01 nm² by 22.5 Å, with a dipole correction. Its k-mesh is 2×2 shifted for structures and 3×3 shifted for energies, which are extrapolated from a Gaussian smearing of 0.2 eV. Each energy had a search for lower electronic states. rev-vdW-DF2's also tested for a magnet, and the other methods have spin only where it found one. In a bond or a structure the slab's atoms are marked (s) and the layer's (l), and z is from the slab's highest atom under the layer alone. Atoms count as bonded within 1.22 times the sum of their covalent radii plus 0.1 Å, and hollows of different stacking aren't told apart. Wavenumbers are with the slab held still, so by the reduced mass the stretch of a bond to one of its atoms is too low, by up to about half where that atom is much the lighter. The layer is held still too, so the stretch of a heavy atom's bond to one of its light atoms can be several times too low. The layer's copies are spectators, and whatever the equation names is added to them. Every structure has that same count, which stay whole on the slab but are arranged anew, and its energy is taken against the layer alone, as its own search arranged it, which needn't be the lowest way. What is added can squeeze the spectators into the rest of a small cell, which can cost more than on a wide face at this coverage. Only a metal atom that is added, bare or in a complex, may bond to spectators, and not if one of its ligands is their like. Any other bond to one counts as another species, and so as another step. Whether such a layer would form, or last at a process's temperature, isn't tested here.", "the_layer_alone_in_rev-vdW-DF2": {"copies_by_their_bonds": {"C to 3 Rh": 6, "C to 2 Rh": 2, "C to 1 Rh": 2}}, "known_errors": ["Against 9 binding energies of H, O and small molecules on Ru, Rh and Ir, derived from measurements, the mean absolute error was 0.33 eV (29% of the mean size) in rev-vdW-DF2, 0.49 (43%) in r²SCAN+rVV10, 0.33 (29%) in optB88-vdW and 0.29 (25%) in RPBE. In rev-vdW-DF2, all of them were too strong. RPBE's error is mostly that of NH₃ and two alkanes, which it binds too weakly or not at all. In rev-vdW-DF2, 7 differences between them of over 0.2 eV (0.61 on average) were 25% off, and 100% had the right sign. So rev-vdW-DF2 missed our pass mark (0.2 eV and 25%, with differences under 50% off and 85% right in sign). Trends between faces are barely tested. No measured case had a halogen, a precursor or a large ligand, or was on Mo or a compound.", "That check is of clean faces. Among spectators only two values were checked, water's binding among O on Ru and CO's barrier to burning among O on Rh (with 0.44 of a layer, against the measured 0.5), and the mean absolute error was 0.18 eV (20% of the mean size) in rev-vdW-DF2, 0.33 (37%) in r²SCAN+rVV10, 0.18 (21%) in optB88-vdW and 0.27 (30%) in RPBE. These are too few for a pass.", "A lower arrangement may exist. A fragment that is no step's reactant has seldom had such a start.", "Of 161 random states and tops on covered faces, a search twice as long from another seed found one lower by over 0.1 eV for 29 (18%), by 1.12 eV at most, and only a higher one for 25. It found one for 1 of the 2 that had none.", "In 14 random cases with no spin in the narrower cells, VASP's r²SCAN+rVV10 gave the saddles' heights over their two ends within 0.008 eV of this program's on average (1.0% of their mean size), and 0.04 eV at worst."], "search": "The learned potential PET-MAD relaxed 72 starts, and then 32 changes to the lowest. Some were set aside, as a spectator broke up (10 starts); it bonded to a spectator (4 starts). Another learned potential relaxed the lowest again. DFT relaxed 5 of the proposed structures.", "reaction": "NH3(g) → N* + 1.5 H2(g)", "its_energy_eV": {"covered": {"rev-vdW-DF2": 1.08, "r²SCAN+rVV10": 1.05, "optB88-vdW": 1.01, "RPBE": 1.53, "range": "0.52 eV, 45% of their mean size (0.07 eV without RPBE)", "signs": "agree"}, "clean": {"rev-vdW-DF2": 0.35, "r²SCAN+rVV10": 0.34, "optB88-vdW": 0.36, "RPBE": 0.77}}, "rise_from_the_clean_face_eV": {"rev-vdW-DF2": 0.73, "r²SCAN+rVV10": 0.7, "optB88-vdW": 0.65, "RPBE": 0.77, "range": "0.12 eV, 17% of their mean size (0.08 eV without RPBE)", "signs": "agree"}, "in_rev-vdW-DF2": {"bonded": "N to 3 Rh", "bonded_on_the_clean_face": "N to 3 Rh", "bonds_to_the_slab_Å": {"N1–Rh(s)": [1.9, 1.9, 1.9]}, "bader_charge_e": -0.64, "work_function_eV": {"the_layer_alone": 7.07, "with_it": 6.95}, "wavenumbers_cm-1": "475 478 534", "to_the_nearest_spectators_Å": ["N1–C(l) 3.10", "N1–C(l) 3.10", "N1–C(l) 3.11"], "structure_Å": "N1 0.00 0.00 0.90; Rh(s) -1.37 -0.80 -0.15; Rh(s) 1.37 -0.79 -0.16; Rh(s) 0.00 1.58 -0.15; C(l) 2.57 1.49 1.79; C(l) 0.00 -2.98 1.78; C(l) -2.59 1.50 1.76"}, "run_times": ["a search for a fragment's layers with the learned potential PET-MAD (104 atoms): 1,546 s on 16 vCPUs (AMD EPYC).", "anneals by molecular dynamics, and relaxations with a learned potential, and not DFT (84 atoms): 80 s on one shared H100.", "relaxations with a learned potential, and not DFT, 2 runs (84 to 85 atoms): 2 s each on one shared H100.", "rev-vdW-DF2 relaxation of a slab in our DFT code, 9 runs (84 to 85 atoms): 48 to 164 s each on 16 vCPUs (AMD EPYC, Intel Xeon).", "rev-vdW-DF2 single point on a slab in our DFT code, with a search for lower electronic states, 4 runs (84 to 85 atoms): 41 to 306 s each on 16 vCPUs (AMD EPYC, Intel Xeon).", "a search for a fragment's poses with the learned potential PET-MAD (65 atoms): 45 s on 16 vCPUs (AMD EPYC).", "a search for a fragment's poses among spectators with the learned potential PET-MAD (85 atoms): 231 s on 16 vCPUs (AMD EPYC).", "r²SCAN+rVV10 single point on a slab in our DFT code, with a search for lower electronic states, 2 runs (84 to 85 atoms): 127 to 225 s each on 16 vCPUs (AMD EPYC, Intel Xeon).", "optB88-vdW single point on a slab in our DFT code, with a search for lower electronic states, 2 runs (84 to 85 atoms): 51 to 64 s each on 16 vCPUs (AMD EPYC).", "RPBE single point on a slab in our DFT code, with a search for lower electronic states, 2 runs (84 to 85 atoms): 35 to 76 s each on 16 vCPUs (AMD EPYC, Intel Xeon).", "rev-vdW-DF2 force constants of an adsorbate by finite differences in our DFT code (85 atoms): 79 s on 16 vCPUs (AMD EPYC)."]}